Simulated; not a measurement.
{"formula": "Mg7NiO8", "space_group": "P4/mmm", "property": "barrier to an ion's migration", "of": {"ion": "Mg", "charge": 2, "mechanism": "vacancy", "path": "the easiest"}, "method": {"name": "HSE06 in a supercell, on paths from nudged elastic bands in the learned potential PET-OMat", "program": "The DFT code, with UPET 0.3.1 and ASE 3.30 for the paths", "known_error": "In our tests on 21 barriers of charged defects in insulators, nearly all of them vacancies, HSE06 missed the measured one by 0.16 eV on average and was too low in 17, where r²SCAN missed by 0.13 eV; none of those tests was on a magnet."}, "notes": ["The barrier is the least energy, above the lowest form of one isolated vacancy, at which the hops that were found join into an endless path. The energy to make the vacancy, its binding to other defects, and zero-point motion are left out.", "The potential's own figures come from structures that the learned potential PET-OMat relaxed and DFT didn't. The potential was trained on PBE, and has no notion of charge.", "HSE06 samples the supercell's whole zone with one special k-point.", "The limiting hop is that of DFT's path, and needn't be the one that sets the potential's own barrier.", "Within one search, any second potential only recalculates the energies, with no atom moved, and its figures aren't given here.", "An element's sites are numbered in the order in which the structure lists them.", "Fixed settings of the search for hops, unless a run says otherwise: BFGS relaxes the defect's forms to 0.015 eV/Å or for 150 steps, whichever comes first. Each hop is first relaxed halfway along, in up to 5 of the roomiest ways past the atoms in between. Only hops that may bear on a barrier, and a few more, get a band, by one of those ways. Another way gets one only if its middle lies below that band's top, so a lower way can be missed. A band starts with 5 to 9 images between its ends, and has springs of 1 eV/Å² and the improved tangent. FIRE moves it to 0.3 eV/Å or for 25 steps, and then, with its top image climbing and looser limits for the others, to 0.04 eV/Å or for 80 steps. A band that passes a resting place is split there. A top image that hasn't settled is then moved on its own, by BFGS. A hop is given up if its ends relax to other places, if over 0.12 eV/Å is left on its top image, or if an atom jumps over 2.2 Å between images. In a larger cell BFGS relaxes each form and saddle to 0.01 eV/Å or for 110 steps, with a saddle kept from moving along its unstable mode, or along its band if none is found. It counts as lost there if its fastest atom's distance to one of its 4 nearest neighbours changes by over 0.3 Å. Any band still running 120 minutes into the search is stopped, and so is any relaxation at 180 minutes.", "Fixed settings of the denser bands in PET-OMat: up to 12 hops that still have no saddle, and may decide the easiest path or the barrier that was asked for, get such bands from two starts, and keep the lower. Those have 7 to 35 images between their ends, whatever number the run has set, and springs of 5 eV/Å². FIRE moves them whole for up to 250 steps, and only then do their top images climb, by BFGS. They are given up 220 minutes into the search, and in this potential the search's other two limits on time are 180 minutes longer than usual.", "Fixed settings of DFT's correction of a hop: it takes up to 10 quasi-Newton steps, which start from the potential's force constants and move no atom over 0.2 Å. They end once the next is predicted to change the energy by under 0.02 eV, or 0.06 after the last that is allowed, and that change is added. A saddle whose first forces reach 0.15 eV/Å (rms) is also tested by a step off it, if any step is left. HSE06 takes its own such steps after the semilocal functional's, from that one's geometry and force constants wherever it has settled the cell.", "The remaining notes are on the crystal's structure and ground state.", "In our tests on oxides of divalent Mn or Ni, the gap in r²SCAN with a U was mostly too narrow, by up to 1.8 eV.", "r²SCAN+U can choose the wrong magnetic order, or give one to a crystal that really has none."], "caution": "Some of these results are doubtful; see the notes after them.", "structure": {"cell": {"a": 4.203, "c": 8.399}, "sites": [["Mg", "1a", 0, 0, 0], ["Mg", "1b", 0, 0, 0.5], ["Mg", "1c", 0.5, 0.5, 0], ["Mg", "4i", 0, 0.5, 0.2513], ["Ni", "1d", 0.5, 0.5, 0.5], ["O", "2e", 0, 0.5, 0.5], ["O", "2f", 0, 0.5, 0], ["O", "2g", 0, 0, 0.2508], ["O", "2h", 0.5, 0.5, 0.2491]], "relaxed_in": "r²SCAN+U (U = 2.4 eV on Ni)", "starting_structure": "a calculated one, made by putting other elements into a structure from the Materials Project or the Crystallography Open Database and relaxing it with the learned potential PET-OMat"}, "values": {"barrier_eV": 2.11, "path_crosses_the_crystal": "in the ab plane", "hops_calculated_in_DFT": [{"between": "Mg4 and Mg2", "length_Å": 2.96, "direction": "along ⟨201⟩", "saddle_above_the_lowest_form_eV": 2.11}, {"between": "Mg3 and Mg4", "length_Å": 2.98, "direction": "along ⟨201⟩", "saddle_above_the_lowest_form_eV": 2.19}, {"between": "Mg4 and Mg4", "length_Å": 2.97, "direction": "along ⟨110⟩", "saddle_above_the_lowest_form_eV": 2.2}, {"between": "Mg3 and Mg1", "length_Å": 2.97, "direction": "along ⟨110⟩", "saddle_above_the_lowest_form_eV": 2.25}, {"between": "Mg1 and Mg4", "length_Å": 2.98, "direction": "along ⟨201⟩", "saddle_above_the_lowest_form_eV": 2.26}], "energy_above_the_lowest_form_eV": {"Mg3": 0.0, "Mg1": 0.13, "Mg4": 0.14, "Mg2": 0.17}, "neighbours_of_the_moving_ion": {"at_the_limiting_saddle": "2 O at 1.80 Å, 2 more O at 2.46 Å and 2 Ni at 2.57 to 2.65 Å", "nearest_other_atom_there": "O at 2.59 Å", "nearest_O_there_had_they_not_moved": "1.46 to 1.51 Å", "nearest_O_when_it_is_on_its_lattice_site": "6 at 2.10 Å"}, "by_the_learned_potential_alone": {"barrier_without_size_correction_eV": null, "energies_along_the_limiting_hop_without_size_correction_eV": [0.31, 0.8, 1.7, 2.25, 1.73, 0.77, 0.25], "limiting_hop_bows_by_Å": 0.0}}, "ground_state": {"method": "r²SCAN+U", "program": "dft", "energy_above_hull_meV_per_atom": 1, "magnetic_order": "antiferromagnetic"}, "notes_on_the_results": {"notes": ["The supercell has 64 atoms and repeats every 8.4 Å, with the crystal's lattice held. The vacancy is made by removing Mg²⁺, against a uniform background charge, so no polaron goes with it. The lattice is r²SCAN+U's, and HSE06's own could give another barrier. The potential has no notion of charge, so its own energies may be those of another charge.", "As the potential relaxes it in this supercell, without DFT, the vacancy is lowest at Mg3. It is 0.25 eV higher at Mg2, 0.31 eV higher at Mg4 and 0.45 eV higher at Mg1.", "The barrier isn't corrected for the strain between the defect and its periodic copies, which is often worth 0.1 eV. The potential's correction, from a cell of 320 atoms (15.7 Å), wasn't applied, since the potential misses HSE06's energy for a form or saddle here by over 0.2 eV. With the larger cell's energies, the potential's own barrier would go from 2.08 to 2.03 eV. No elastic band was run there, and its forms and saddles were only relaxed again, so one of them may have turned into another. By a sum over point charges, the charge's interaction with its copies makes the barrier too high by about 0.8 eV divided by the static permittivity, which wasn't calculated.", "For comparison, r²SCAN+U by the DFT code puts the limiting saddle 2.15 eV above the same form of the vacancy, in the same supercell, where HSE06 has 2.11.", "The supercell's net moment is 0.0 μB with the vacancy at rest, and 0.0 at the saddle. Each was started from one pattern of spins, and other states of the spins or orbitals, which weren't searched, could shift the barrier.", "On the vacancy as r²SCAN+U had relaxed it, HSE06 found forces of 0.14 eV/Å (rms), and took 1 step, which moved atoms by up to 0.02 Å. On the saddle as r²SCAN+U had relaxed it, HSE06 found forces of 0.09 eV/Å (rms), for which the change from relaxing, under 0.02 eV, was only estimated.", "HSE06's barrier was sought only for the easiest path. In the semilocal functional, the easiest path takes 2.15 eV, and joining hops into one network in all three directions takes 2.25 eV, by a calculation that rests partly on structures which only the potential relaxed.", "The potential's own barrier has no value, since the vacancy's forms shift against each other by 0.17 eV between supercells of 64 and 320 atoms. Taken as they stand, its energies give 2.08 eV in this supercell. PET-OMat learned the oxides and fluorides of Ni with a Hubbard U. PET-OMat takes no spins as input, and learned mostly from parallel ones.", "The search follows a limited number of forms and hops, and can miss a lower path. Of 13 candidate hops, 5 were followed to a saddle. The search dropped 8 of the 13 beforehand, for lying over about 5 eV halfway or for sliding to another resting place."]}, "run_times": {"this_property": ["PBEsol+U single point (32 atoms, 8 k-points, spin-polarised): 9 s on 4 vCPUs (AMD EPYC).", "HSE06 single point, 12 runs (spin-polarised): from 14 s (32 atoms, 8 k-points) to 62 s (63 atoms, 1 k-point, charged cell) on 16 vCPUs (AMD EPYC), summing to 9.2 min.", "r²SCAN+U single point, 25 runs (spin-polarised): from 10 s (32 atoms, 8 k-points) to 27 s (63 atoms, 1 k-point, charged cell) on 4 vCPUs (AMD EPYC), summing to 8.6 min.", "The learned potential PET-OMat, relaxations and nudged elastic bands for a vacancy's hops, then single points of the smaller cell in MACE-MPA-0 (63 atoms, at least 5 paths, minima and saddles relaxed again with 319 atoms): 3.3 min on 16 vCPUs (AMD EPYC).", "The learned potential PET-OMat, finite-difference Hessian to precondition DFT's steps, 9 runs (63 atoms): 28 to 51 s each on 4 vCPUs, summing to 5.9 min.", "Together these used 4.3 vCPU-hours."]}}